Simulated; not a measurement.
{"formula": "V5GaSn2", "space_group": "I4/mcm", "property": "relaxed structure and formation energy", "method": {"name": "r²SCAN", "program": "dft", "known_error": "On alloys and other crystals with few anions or none in our tests, it missed measured formation enthalpies by 0.05 eV per atom and volumes by 1.5% on average. Its competing phases and elements may have used any of our builds. Put on one zero, their energies agreed within 0.13 meV per atom in nine of ten, but about one magnetic run in fifty ended in another state."}, "notes": ["A learned potential took the relaxation's first steps, and DFT finished it. No distortion of lower symmetry was looked for, except any that an order of spins or orbitals brings, so the crystal may be unstable against one.", "The values with spin–orbit coupling rest on a further run, with no atom moved and the spins started along c. All the others leave it out.", "The hull is built from a list of measured and predicted phases of these elements, in the same method. Most of those were relaxed by a learned potential and then loosely by DFT, which in a few left the potential's cell as it was.", "In our tests the cohesive energies of 22 transition metals missed by 0.4 eV per atom on average, and a compound carries its elements' errors in proportion.", "A label such as V1 counts that element's sites, in the structure's order.", "The formation energy is relative to bcc V, α-Ga and grey Sn.", "Our list of phases has no other structure of this formula, so none was compared.", "r²SCAN puts grey tin, the reference for Sn, about 0.1 eV per atom too far below white tin, the metal (against the real difference in Mehl et al., arXiv:2010.07168). So a metal's formation energy can be about 0.1 eV too high for each Sn atom, as our fit to measured intermetallics also finds, with a wide scatter. That changes its energy above the hull only where elemental Sn is a competing phase.", "Its gap is called direct or indirect in the zone of the magnetic cell, which is twice as large as the crystal's primitive cell and folds its bands.", "r²SCAN can choose the wrong magnetic order, or give one to a crystal that really has none."], "caution": "Some of these results are doubtful; see the notes after them.", "structure": {"cell": {"a": 10.322, "c": 4.953}, "sites": [["V", "4b", 0, 0.5, 0.25], ["V", "16k", 0.068, 0.2201, 0], ["Ga", "4a", 0, 0, 0.25], ["Sn", "8h", 0.1681, 0.6681, 0]], "relaxed_in": "r²SCAN", "before_relaxation": {"source": "a guess, made by putting other elements into another crystal's structure, and relaxing or resizing it with learned potentials", "space_group": "I4/mcm", "cell": {"a": 10.13, "c": 4.841}, "sites": [["V", "4b", 0, 0.5, 0.25], ["V", "16k", 0.0679, 0.2203, 0], ["Ga", "4a", 0, 0, 0.25], ["Sn", "8h", 0.1697, 0.6697, 0]]}}, "values": {"formation_energy_eV_per_atom": -0.163, "energy_above_hull_meV_per_atom": 40, "cohesive_energy_eV_per_atom": 4.25, "band_gap_eV": 0.07, "gap_is_direct": false, "least_direct_gap_eV": 0.2, "density_g_per_cm3": 7.07, "volume_Å3_per_atom": 16.49, "magnetic_order": "antiferromagnetic", "kind_of_order_is_decided_in_this_method": true, "net_moment_μB_per_formula_unit": 0.0, "formation_energy_with_spin_orbit_eV_per_atom": -0.164, "band_gap_with_spin_orbit_eV": 0.07, "dimensions_of_bonding": 3, "is_polar": false, "nearest_neighbours_Å": {"Ga–Ga": 2.48, "V–V": 2.48, "V–Ga": 2.68, "V–Sn": 2.7}, "neighbours": {"V1": "10 V (2 at 2.48 and 8 at 3.22 Å) and 4 Sn at 2.75 Å", "V2": "2 Ga at 2.68 Å, 4 Sn (1 at 2.70, 1 at 2.78 and 2 at 2.92 Å) and 9 V at 2.85 to 3.36 Å", "Ga": "2 Ga at 2.48 Å and 8 V at 2.68 Å", "Sn": "10 V at 2.70 to 2.92 Å"}, "shortest_distances_of_other_pairs_Å": {"Sn–Sn": 3.44}, "lowest_mixture_of_other_formulas": [{"formula": "V2Sn", "space_group": "I4/mmm", "share_of_atoms": 0.75, "formation_energy_eV_per_atom": -0.17, "structure_is_from": "OQMD"}, {"formula": "VGa", "space_group": "P4/mmm", "share_of_atoms": 0.25, "formation_energy_eV_per_atom": -0.301, "structure_is_by_analogy": true}], "energy_above_that_mixture_meV_per_atom": 40}, "notes_on_the_results": {"notes": ["The relaxed crystal is itself among the listed phases, one built by analogy with a form of Nb₅GaSn₂.", "In its magnetic order, a distortion shifts atoms by up to 0.02 Å, which is averaged out in the structure that is given.", "Spin–orbit coupling changes the gap by at most a third, and on average narrows the direct gaps by under a third of the least one, so the bands are taken not to be inverted by it. Its band edges weren't searched for again with spin–orbit coupling, so its gap with that may be too wide.", "Calculated moments can open a gap as narrow as this crystal's in one that is really a metal, as r²SCAN's do in TaSe₂, though a real gap may also be wider."]}, "run_times": {"relaxation_and_ground_state": ["The learned potential PET-OMat, first guess at the structure, which DFT may not use (16 atoms): 10 s on 4 vCPUs (AMD EPYC).", "r²SCAN single point, 10 runs (16 atoms): from 12 s (160 k-points, light settings) to 68 s (160 k-points, spin-polarised, light settings) on 4 vCPUs (Intel Xeon), summing to 7.2 min.", "r²SCAN single point, 80 runs: from 10 s (32 atoms, 80 k-points, light settings) to 8.0 min (16 atoms, 160 k-points, spin-polarised, light settings) on 16 vCPUs, summing to 73 min.", "r²SCAN relaxation, 5 runs: from 15 s (16 atoms, 160 k-points, 6 steps) to 56 s (16 atoms, 160 k-points, spin-polarised, 7 steps) on 16 vCPUs (Intel Xeon), summing to 3.6 min.", "r²SCAN single point with band energies, 3 runs (32 atoms, spin-polarised): from 61 s (72 k-points, bands at 13 k-points) to 2.8 min (180 k-points, bands at 73 k-points) on 16 vCPUs (Intel Xeon), summing to 5.7 min.", "r²SCAN+SOC single point with band energies (32 atoms, 72 k-points, bands at 13 k-points): 4.3 min on 16 vCPUs (Intel Xeon).", "Together these used 24 vCPU-hours."]}}